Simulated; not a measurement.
{"formula": "CsYMnCl6", "space_group": "P312", "property": "effective masses", "method": {"name": "r²SCAN+U+rVV10 without spin–orbit coupling or phonons, as the bare bands' conductivity masses, averaged over each edge's carriers at 300 K", "program": "The DFT code and BoltzTraP2 26.3.1"}, "notes": ["A carrier's mass is the harmonic mean over directions.", "The distance to the next band is the least at one k-point, among the states within 0.1 eV of the edge.", "A density-of-states mass is that of one band with both spins which would hold as many carriers.", "The moments are held in their order, which a real crystal may have lost at 300 K. Another order, even of nearly the same energy, can halve or double a heavy mass.", "These masses can depend strongly on the U, and with the same U two codes differed by a quarter in one of our tests. Real carriers in such a crystal may hop as small polarons, which are left out.", "Coordinates of k are in the reciprocal axes of the conventional cell.", "The remaining notes are on the crystal's structure and ground state.", "In our tests on five chlorides and bromides, the gap in r²SCAN with a U was up to 1.5 eV too narrow.", "r²SCAN+U+rVV10 can choose the wrong magnetic order, or give one to a crystal that really has none."], "caution": "Some of these results are doubtful; see the notes after them.", "values": {"electron_mass_mₑ": 5.8, "electron_masses_by_direction_mₑ": {"in the ab plane": 4.2, "along c": 24}, "electron_density_of_states_mass_mₑ": 6.3, "effective_density_of_conduction_states_at_300_K_per_cm3": 4e+20, "conduction_bottom_at": "near k = (0.33, 0.33, 0.33)", "distance_to_the_next_conduction_band_of_its_spin_eV": 0.01, "distance_to_the_conduction_bottom_of_the_other_spin_eV": 0.05, "hole_mass_mₑ": 12, "hole_masses_by_direction_mₑ": {"in the ab plane": 10, "along c": 17}, "hole_density_of_states_mass_mₑ": 9.6, "effective_density_of_valence_states_at_300_K_per_cm3": 7.5e+20, "valence_top_at": "near k = (0, 0, 0.11)", "distance_to_the_next_valence_band_of_its_spin_eV": 0.0, "distance_to_the_valence_top_of_the_other_spin_eV": 1.06}, "structure": {"cell": {"a": 6.733, "c": 7.634}, "sites": [["Cs", "1a", 0, 0, 0], ["Y", "1d", "1/3", "2/3", 0.5], ["Mn", "1f", "2/3", "1/3", 0.5], ["Cl", "6l", 0.3792, 0.0103, 0.3045]], "relaxed_in": "r²SCAN+U+rVV10 (U = 1.7 eV on Mn)", "starting_structure": "a calculated one from the Alexandria database"}, "ground_state": {"method": "r²SCAN+U+rVV10", "program": "dft", "energy_above_hull_meV_per_atom": 42, "magnetic_order": "ferromagnetic", "kind_of_order_is_decided_in_this_method": false}, "notes_on_the_results": {"notes": ["The remaining notes are on the crystal's structure and ground state.", "The magnetic order is undecided, since the lowest states are too close to rank with confidence.", "The gap depends on the order: in r²SCAN+U+rVV10 and on the same k-points, another state, with opposed spins and no net moment, has a gap that is 0.07 eV wider."], "on_the_method": {"known_error": "We have no test on magnets or on bands as narrow as its electrons' and holes', whose masses depend strongly on the functional and the U, and whose real carriers often hop as small polarons."}}, "run_times": {"this_property": ["r²SCAN+U+rVV10 single point with band energies, 6 runs (9 atoms, 192 k-points, spin-polarised): from 7 s (bands at 2 k-points) to 57 s (bands at 320 k-points) on 16 vCPUs, summing to 2.5 min.", "BoltzTraP2, band interpolation and Boltzmann transport (9 atoms, 9 bands, 235 irreducible k-points): 5 s on 4 vCPUs (AMD EPYC).", "Together these used 40 vCPU-minutes."]}}